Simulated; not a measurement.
{"formula": "La21Mn8Sn7C12", "space_group": "Fm-3m", "property": "Bader charges", "method": {"name": "r²SCAN, with Bader's analysis of the density", "program": "our DFT code", "known_error": "In our tests on over 100 crystals, our DFT code's and VASP's mean charges of an element differed by 0.01 e in the median, and by about 0.3 e at most, in perchlorates, where our DFT code's match a calculation with all the electrons."}, "notes": ["Sites are numbered by element in the order of the structure's list, and are given only where an element's atoms differ by 0.05 e or more.", "A Bader charge is not an oxidation state: in a salt it's usually smaller, and in an alloy it also counts how the atoms share the space.", "Our own script averages the atoms' charges, and gives any maximum of the density on a bond between two like atoms of a non-metal or metalloid to those atoms.", "Electrons between the atoms, as in an electride, count as an atom's unless the density has a maximum there.", "The values leave out spin–orbit coupling.", "The remaining notes are on the crystal's structure and ground state.", "r²SCAN can give a metal moments that are too large, or that the real one lacks, and can choose the wrong order."], "caution": "The crystal's structure or ground state is in some doubt; see the notes after the results.", "structure": {"cell": {"a": 16.646}, "sites": [["La", "4a", 0, 0, 0], ["La", "32f", 0.1336, 0.1336, 0.1336], ["La", "48i", 0.5, 0.1678, 0.1678], ["Mn", "32f", 0.308, 0.308, 0.308], ["Sn", "4b", 0.5, 0.5, 0.5], ["Sn", "24e", 0.2092, 0, 0], ["C", "48g", 0.1109, 0.25, 0.25]], "relaxed_in": "r²SCAN", "starting_structure": "a measured one from the Crystallography Open Database"}, "values": {"mean_charges_e": {"La": 1.43, "Mn": 0.49, "Sn": -2.0, "C": -1.66}, "charges_of_unlike_sites_e": {"La1": 1.34, "La2": 1.49, "La3": 1.4, "Sn1": -1.88, "Sn2": -2.02}, "mean_basin_volumes_Å3": {"La": 25.0, "Mn": 14.1, "Sn": 46.5, "C": 15.9}}, "ground_state": {"method": "r²SCAN", "program": "our DFT code", "energy_above_hull_meV_per_atom": 0, "magnetic_order": "antiferromagnetic", "kind_of_order_is_decided_in_this_method": false}, "notes_on_the_results": {"notes": ["The remaining notes are on the crystal's structure and ground state.", "The magnetic order is undecided, since the lowest states are too close to rank with confidence.", "Against the structure on which the magnetic orders were first compared, the lowest one's relaxation shifts atoms by up to 0.06 Å."]}, "run_times": {"this_property": ["Our DFT code, r²SCAN single point with Bader charges (48 atoms, 5×5×5 k-mesh, spin-polarised): 5.9 min on 16 vCPUs (AMD EPYC)."]}}